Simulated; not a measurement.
{"formula": "Ce3(BO3)2Cl3", "space_group": "P6_3/m", "property": "magnetic ground state among collinear orders", "method": {"name": "r²SCAN+U (U = 1 eV on Ce)", "program": "dft", "known_error": "On oxides and halides of Ce and uranium we have tested it on only two measured magnets, which are too few to give its error."}, "notes": ["The moments are spins alone, and a site's is that within a sphere whose radius is about 0.4 of its atom's shortest bond.", "In our tests on UO₂, CeO₂ and CeF₃, the gap in r²SCAN+U was about 1 to 3 eV too narrow (against the measured gaps in Chen and Kaltsoyannis, J. Phys. Chem. C 126, 11426, 2022; Lukens et al., Chemical Science, 2023; and Itoh et al., Journal of Luminescence, 2009)."], "caution": "Some of these results are doubtful; see the notes after them.", "values": {"magnetic_order": "ferromagnetic", "kind_of_order_is_decided_in_this_method": false, "net_moment_μB_per_formula_unit": 3.0, "magnetisation_T": 0.16, "site_moments_μB": {"Ce": 0.95}, "list_of_orders": [{"order": "parallel spins", "energy_meV_per_magnetic_atom": 0}, {"order": "spins opposed in 1/3 of the Ce–Ce pairs at 3.94 Å, 1/3 at 4.45 Å and 1/3 at 5.84 Å", "energy_meV_per_magnetic_atom": 0.1}, {"order": "spins opposed in 1/3 of the Ce–Ce pairs at 3.94 Å, 1/3 at 4.45 Å and 2/3 at 5.84 Å", "energy_meV_per_magnetic_atom": 0.1}, {"order": "spins opposed in none of the Ce–Ce pairs at 3.94 Å, 2/3 at 4.45 Å and 2/3 at 5.84 Å", "energy_meV_per_magnetic_atom": 0.1}]}, "structure": {"cell": {"a": 9.243, "c": 5.812}, "sites": [["Ce", "6h", 0.0494, 0.3871, 0.25], ["B", "4f", "1/3", "2/3", 0.5142], ["O", "12i", 0.1707, 0.6314, 0.0007], ["Cl", "6h", 0.2411, 0.2045, 0.25]], "relaxed_in": "r²SCAN+U (U = 1 eV on Ce)", "starting_structure": "a measured one from the Crystallography Open Database"}, "ground_state": {"method": "r²SCAN+U", "program": "dft", "energy_above_hull_meV_per_atom": 8}, "notes_on_the_results": {"notes": ["By their coarse meshes of k-points, the list's energies can be several meV off.", "The lowest orders that were compared lie within 1 meV per magnetic atom of each other, so in this method the crystal would order only below about 10 K, if at all, unless other pairs of spins couple more strongly.", "The magnetic order is undecided, since the lowest states are too close to rank with confidence. One of them has a net moment of 2.0 μB per formula unit, and the values are for another. The pairs that Cl bridges at over 140° are Ce–Cl–Ce at 5.84 Å (165°).", "This is the lowest state found from 14 collinear starts. The list's distances and energies, per Ce, are from rougher runs with fewer k-points, on the structure relaxed from parallel spins. With the full k-points, and relaxed only where that promised a gain, the best other state lies 0.1 meV per Ce higher. In the rougher runs, an opposed order at +0.2 meV per Ce has a gap in r²SCAN+U that is 0.07 eV wider than parallel spins'. The list leaves out further states, from +0.1 up.", "The electrons with a U may settle in several states, and this is the lowest that a search found in this cell. The orbitals with a U have less symmetry than the starting structure, and the atoms were free to follow. The moment on Ce is the spin alone, without the orbital moment, which opposes the spin and is usually larger. A run that starts from free atoms' orbitals, with high parallel spins, ends instead in another insulating state. That lies 6 meV per atom above the lowest state that a search of the orbitals finds, with both on a starting guess that a learned potential had relaxed and DFT hadn't."]}}